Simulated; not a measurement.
{"material": "amorphous La₂O₃", "defect": "Cu in place of La", "method": "These results are calculated by density functional theory, in the hybrid HSE06 unless a key names another functional. The film is modelled by 6 periodic cells, with no surface, which were chosen from 9 for a low energy and a wide gap. First the learned potential PET-MAD-S 1.6 quenched them from the melt at about 400 K/ps, with springs to keep hot anions from pairing. r²SCAN then aged each by keeping whichever of over 100 local disturbances lowered it, and r²SCAN+rVV10 relaxed it to zero stress. Plain r²SCAN then relaxed its atoms once more. Each site is a random La atom of a cell. The film only relaxes about the defect, and isn't melted or annealed with it, so an impurity that was there during growth may be bonded otherwise. Our plane-wave PAW DFT code relaxed each charge at fixed volume and spin, first in r²SCAN (500 eV) from distorted starts and from the neighbouring charges' structures, and then in HSE06 (450 eV) from the best of those, and at some sites also from the bond that two holes make in the cell with nothing added, at Γ. Spin–orbit coupling and zero-point motion are left out. Charged cells have Kumagai and Oba's correction, and vertical levels that of Gake et al., both in our own code, with the film's dielectric constants from perturbation theory in r²SCAN, at Γ in one to three of its cells. A carrier that is trapped away from the defect gets a point charge of its own, even in a neutral cell. Where such a neutral has one pair and no spin, the defect's point charge is shifted by the dipole of the ions' moves. With a distant carrier the correction is rough, and can be off by more than the error stated below.", "known_error": "In our tests, mostly on vacancies, H and main-group guests in oxides and nitrides, a site's thermodynamic level in HSE06 moved by 0.05 eV in VASP at the same structures (root mean square), by 0.2 in a cell four times as large, and by 0.2 with 60% more starts, which moved a mean of six sites by 0.1. Most hardly moved, and a few by 1 eV or more. Those starts moved HSE06's vertical levels by 0.4 eV, and formation energies in both HSE06 and r²SCAN by 0.2, apart from two sites in Si₃N₄. Where we compared them, HSE06's gaps of such cells lay from about 1.5 eV under measured ones (SiO₂ and AlN) to about 1 over (Nb₂O₅), so whether a level near an edge is in a real film's gap isn't settled.", "check_against_measurements": "In HSE06, eleven vertical levels in amorphous oxides were 0.9 eV from measured absorption, photoemission and detrapping energies (root mean square), which misses our bar of 0.6, though an absorption also has the attraction that these leave out. The error in a change was 1.2 eV, against 2.1 for predicting none. HSE06's thermodynamic levels in two silicate glasses failed against redox potentials in melts: under 80% of pairs were in order, and changes were worse than predicting none. A melt compensates each charge and these cells don't, and the errors follow the defect's charge, by about 1 eV for each unit.", "definitions": "A level is the Fermi level at which two relaxed charges are equal in energy, whatever barrier lies between them. A vertical level keeps the atoms of its first charge, and has no attraction between electron and hole. Each method's edges are its own highest filled and lowest empty levels of the same cell with nothing added. They can be tail states, and they and the film's own traps can lie on the miscoordinated atoms that a fast quench leaves. U is the level at which a charge gains an electron less that at which it loses one. It is given only at sites where every carrier is on or beside the defect, and the spin on the Cu changes in both steps with no bond between anions made or broken, so its mean needn't be the difference of the mean levels. A carrier counts as spread if under about half of it lies in a sphere of 15 atoms' volume. So small a cell can't hold a shallow, hydrogen-like state. A state with no unpaired electron is spin-restricted. Some vertical levels' final states were also tried with two unpaired electrons, of parallel or opposed spins, and the lowest that is on or beside the defect counts. Each method has its own state of each charge, which is the lowest that it found before any correction, except that one with a spread carrier has to be 0.7 eV lower to count, and one with a carrier trapped elsewhere 0.5 eV. Charges that weren't tried can be lower, as the film itself can trap further carriers. A bond is any contact within 0.45 Å of the covalent radii's sum that no third atom bridges at over 80°. But two cations, or two anions, that have two N or O neighbours in common count as bonded only if they share a filled orbital near the gap. Formation energies have the Fermi level at the method's own valence edge, and exchange atoms with fcc Cu and double hcp La. They leave out what the glass itself gained, where undoing the defect shows a gain. If the Cu held all the change, its formal valence would be the charge plus 3. An atom's spin or share is that in its Voronoi cell. Where a state lists contacts between the film's cations, two that have an N or O neighbour in common appear only if they share a filled orbital near the gap. A real bond can be missing from that list.", "charges_tried": ["+1", "0", "−1", "−2"], "site": "1 of 6", "place_angstrom": [8.68, 6.9, 11.78], "bonds_of_the_La_that_was_there_in_r2scan": "O at 2.35, O at 2.40, O at 2.42, O at 2.46, O at 2.53, O at 2.57, O at 3.17 Å", "the_host_cells_atoms_by_number_of_bonds_in_r2scan": {"La": {"5": 2, "6": 22, "7": 17, "8": 1}, "O": {"3": 2, "4": 44, "5": 15, "6": 2}}, "structure_before_relaxing_made_from_the_r2scan_host": {"lattice_angstrom": [[12.027, 0.23, 0.23], [0.225, 12.414, -0.317], [0.245, -0.328, 12.133]], "positions_angstrom": {"La1": [8.21, 11.82, 6.51], "La2": [6.06, 0.1, 10.28], "La3": [2.31, 11.12, 9.7], "La4": [4.23, 10.18, 3.52], "La5": [5.82, 3.58, 11.82], "La6": [10.24, 11.91, 10.28], "La7": [8.06, 4.83, 2.61], "La8": [2.68, 5.59, 10.48], "La9": [1.64, 2.22, 10.28], "La10": [10.46, 7.85, 5.32], "La11": [8.44, 8.94, 8.68], "La12": [3.69, 0.41, 1.14], "La13": [6.08, 7.59, 5.55], "La14": [1.89, 1.33, 4.78], "La15": [4.69, 2.47, 7.89], "La16": [1.86, 6.72, 3.96], "La17": [10.92, 2.04, 8.06], "La18": [7.89, 3.05, 5.91], "La19": [10.48, 9.98, 0.78], "La20": [12.02, 8.44, 9.94], "La21": [5.65, 0.74, 4.33], "La22": [10.21, 0.74, 4.25], "La23": [6.44, 10.21, 0.36], "La24": [6.69, 5.4, 8.74], "La25": [4.8, 11.11, 6.89], "La26": [12.77, 10.44, 3.64], "La27": [10.15, 3.08, 11.61], "La28": [5.02, 7.0, 1.94], "La29": [11.16, 4.2, 4.68], "La30": [8.05, 9.98, 3.64], "La31": [2.45, 8.18, 7.1], "La32": [12.13, 0.87, 1.32], "La33": [2.09, 3.74, 1.67], "La34": [11.43, 6.48, 1.63], "La35": [10.75, 5.68, 8.29], "La36": [7.64, 1.15, 1.41], "La37": [1.79, 4.49, 6.97], "La38": [4.96, 8.41, 9.93], "La39": [-0.36, 10.62, 6.63], "La40": [4.68, 4.27, 4.52], "La41": [2.13, 8.89, 0.52], "O42": [6.67, 15.31, 3.55], "O43": [10.18, 0.83, 12.66], "O44": [6.18, 3.08, 9.66], "O45": [8.02, 11.68, 11.45], "O46": [12.71, 5.19, 3.24], "O47": [3.74, 9.72, 8.36], "O48": [10.08, 10.51, 5.04], "O49": [8.19, 8.41, 5.53], "O50": [3.61, -0.27, 5.23], "O51": [4.93, 5.98, 10.16], "O52": [11.24, 11.61, 2.31], "O53": [4.13, 9.05, 5.65], "O54": [0.99, 9.72, 8.24], "O55": [7.79, 3.27, 0.75], "O56": [0.81, 8.76, 5.38], "O57": [8.37, 9.17, 1.33], "O58": [9.26, 3.05, 3.93], "O59": [9.66, 4.15, 6.99], "O60": [2.84, 3.67, 8.86], "O61": [6.36, 1.2, 6.61], "O62": [0.34, 0.31, 9.21], "O63": [3.15, 6.08, 5.79], "O64": [12.26, -0.14, 5.5], "O65": [0.18, 1.83, 3.12], "O66": [6.65, 5.93, 0.74], "O67": [6.82, 10.91, 8.23], "O68": [5.76, 1.3, 12.34], "O69": [12.46, 2.97, 6.36], "O70": [11.65, 3.73, 9.54], "O71": [9.92, 6.11, 3.69], "O72": [10.47, 8.05, 7.76], "O73": [12.19, 3.25, 0.33], "O74": [6.25, 5.93, 3.83], "O75": [5.4, -0.7, 2.39], "O76": [9.75, 11.13, 8.1], "O77": [3.37, 2.08, 2.91], "O78": [2.57, 8.07, 10.4], "O79": [2.37, 11.26, 1.96], "O80": [3.37, 2.91, 5.96], "O81": [1.17, 6.3, 8.57], "O82": [11.95, 6.03, 6.03], "O83": [6.0, 8.74, 3.21], "O84": [3.52, 5.35, 2.78], "O85": [7.18, 8.46, 10.69], "O86": [1.92, 6.2, 12.65], "O87": [3.96, 0.41, 8.9], "O88": [8.23, 12.45, 3.33], "O89": [9.57, 5.42, 0.74], "O90": [2.79, 8.46, 2.81], "O91": [9.47, 1.61, 9.86], "O92": [2.41, 12.83, 11.41], "O93": [6.44, 10.93, 5.06], "O94": [6.06, 4.38, 6.74], "O95": [6.32, 7.57, 7.95], "O96": [8.83, 6.16, 9.56], "O97": [11.71, 8.67, 2.54], "O98": [3.4, 3.55, 11.76], "O99": [4.47, 8.76, 0.38], "O100": [9.95, 9.49, 10.46], "O101": [0.57, 10.22, 11.31], "O102": [11.13, 7.52, 11.95], "O103": [4.73, -1.43, 11.38], "O104": [9.4, 1.2, 6.42], "Cu105": [8.68, 6.9, 11.78]}}, "gap_in_hse06_ev": 4.92, "gap_in_r2scan_ev": 3.86, "levels": [{"charges": "+1/0", "above_valence_edge_in_hse06_ev": 1.93, "below_conduction_edge_in_hse06_ev": 2.99, "above_valence_edge_in_r2scan_ev": 0.37, "notes_on_hse06": ["Here a carrier lies mainly on the film's atoms beyond the defect's first neighbours at charge +1, in a trap that the film has anyway or that the defect made."]}, {"charges": "0/−1", "above_valence_edge_in_hse06_ev": 0.87, "below_conduction_edge_in_hse06_ev": 4.06, "above_valence_edge_in_r2scan_ev": 0.7}, {"charges": "−1/−2", "above_valence_edge_in_hse06_ev": 2.01, "below_conduction_edge_in_hse06_ev": 2.91, "above_valence_edge_in_r2scan_ev": 1.34}, {"charges": "+1/−1", "above_valence_edge_in_hse06_ev": 1.4, "below_conduction_edge_in_hse06_ev": 3.52, "above_valence_edge_in_r2scan_ev": 0.54, "notes_on_hse06": ["Here a carrier lies mainly on the film's atoms beyond the defect's first neighbours at charge +1, in a trap that the film has anyway or that the defect made."]}], "vertical_levels": [{"from_charge": "0", "to_charge": "−1", "above_valence_edge_in_hse06_ev": 2.15, "below_conduction_edge_in_hse06_ev": 2.77}, {"from_charge": "−1", "to_charge": "0", "above_valence_edge_in_hse06_ev": -0.11, "below_conduction_edge_in_hse06_ev": 5.03, "notes_on_hse06": ["Here it lies within the valence band."]}, {"from_charge": "−1", "to_charge": "−2", "above_valence_edge_in_hse06_ev": 4.13, "below_conduction_edge_in_hse06_ev": 0.8}, {"from_charge": "−2", "to_charge": "−1", "above_valence_edge_in_hse06_ev": 0.07, "below_conduction_edge_in_hse06_ev": 4.85}], "u_by_charge_in_hse06_ev": {"−1": 1.14}, "states_in_hse06": [{"charge": "+1", "unpaired_electrons": 1, "carriers": "some trapped elsewhere in the film", "lowest_of_the_charges_tried_at_fermi_levels": "below 1.40 eV", "formation_energy_in_r2scan_ev": 7.87, "correction_included_in_hse06_ev": -0.01, "bonds_of_the_added_Cu": "O at 2.01, O at 2.02, O at 2.03, O at 2.05 Å", "new_bonds_between_anions": ["O70–O91 at 1.47 Å"], "atoms_with_most_spin": [{"atom": "Cu105", "spin": 0.72}], "trapped_pairs": [{"what": "two holes, in a new bond", "mainly_on": [{"atom": "O70", "from_the_added_atom_angstrom": 5.0, "bonds": "O at 1.47, La at 2.56, La at 2.65, La at 2.76 Å"}, {"atom": "O91", "from_the_added_atom_angstrom": 4.5, "bonds": "O at 1.47, La at 2.46, La at 2.53, La at 2.64 Å"}]}], "other_minima": [{"uncorrected_energy_over_this_in_hse06_ev": 0.96, "unpaired_electrons": 1, "carriers": "on or beside the defect"}, {"uncorrected_energy_over_this_in_hse06_ev": 0.96, "unpaired_electrons": 1}, {"uncorrected_energy_over_this_in_hse06_ev": 1.23, "unpaired_electrons": 3}, {"uncorrected_energy_over_this_in_hse06_ev": 1.52, "unpaired_electrons": 1, "carriers": "on or beside the defect"}, {"uncorrected_energy_over_this_in_hse06_ev": 1.71, "unpaired_electrons": 1, "carriers": "on or beside the defect"}, {"uncorrected_energy_over_this_in_hse06_ev": 1.78, "unpaired_electrons": 3}, {"uncorrected_energy_over_this_in_hse06_ev": 1.97, "unpaired_electrons": 3, "carriers": "on or beside the defect"}], "unpaired_electrons_tried_in_either_method": [1, 3], "starts": {"HSE06": 8, "r²SCAN": 22}, "largest_force_ev_per_angstrom": 0.024, "relaxed_positions_of_atoms_that_moved_over_0.15_angstrom": {"La1": [8.37, 12.2, 6.78], "La2": [6.1, -0.21, 10.52], "La3": [2.58, 11.1, 9.84], "La4": [4.05, 10.2, 3.66], "La6": [11.07, 11.9, 10.18], "La7": [7.93, 4.81, 2.47], "La9": [1.85, 2.18, 10.4], "La10": [10.07, 7.26, 5.29], "La11": [8.43, 8.73, 8.98], "La12": [3.78, 0.58, 1.34], "La13": [6.0, 7.38, 5.64], "La14": [1.95, 1.21, 4.65], "La16": [1.61, 6.83, 4.09], "La17": [11.47, 1.56, 7.65], "La18": [7.89, 3.35, 5.76], "La19": [10.01, 10.35, 0.56], "La21": [5.81, 0.73, 4.41], "La23": [6.37, 9.96, 0.73], "La25": [5.03, 11.06, 6.98], "La26": [12.59, 10.45, 3.71], "La27": [10.28, 3.3, 11.67], "La29": [11.18, 4.07, 4.45], "La30": [8.04, 10.02, 3.88], "La31": [2.61, 8.26, 7.21], "La33": [2.02, 4.06, 1.57], "La34": [11.12, 6.8, 1.69], "La36": [7.81, 1.15, 1.35], "La38": [5.02, 8.28, 10.11], "La39": [-0.54, 10.06, 6.64], "La40": [4.55, 4.21, 4.44], "La41": [1.96, 8.73, 0.46], "O43": [10.29, 0.87, 12.36], "O44": [6.33, 3.17, 9.56], "O45": [8.0, 11.35, 11.84], "O46": [12.48, 5.37, 3.07], "O47": [3.92, 9.71, 8.49], "O48": [9.78, 10.92, 5.29], "O49": [8.02, 8.25, 5.4], "O50": [3.77, -0.26, 5.38], "O53": [4.33, 9.07, 5.77], "O54": [0.96, 9.76, 8.41], "O55": [7.95, 3.3, 0.57], "O56": [1.19, 8.93, 5.53], "O57": [8.45, 9.34, 1.68], "O58": [9.22, 3.01, 3.73], "O59": [9.23, 5.16, 6.53], "O61": [6.52, 1.48, 6.6], "O62": [0.69, 0.41, 9.36], "O63": [3.07, 6.2, 5.91], "O64": [12.14, -0.14, 5.76], "O67": [7.18, 10.92, 8.41], "O68": [5.9, 1.27, 12.4], "O69": [12.52, 2.97, 6.18], "O70": [11.73, 3.58, 9.35], "O71": [9.71, 5.89, 3.45], "O75": [5.2, -0.78, 2.57], "O76": [10.38, 12.05, 8.03], "O77": [3.26, 2.33, 2.9], "O79": [2.2, 11.76, 2.43], "O81": [0.95, 6.14, 8.7], "O82": [12.02, 5.9, 5.94], "O83": [5.83, 8.84, 3.1], "O84": [3.36, 5.53, 2.89], "O85": [7.29, 8.12, 11.02], "O86": [1.82, 6.09, 12.55], "O87": [4.23, 0.37, 9.0], "O88": [8.2, 12.51, 3.17], "O89": [9.46, 5.74, 0.36], "O90": [2.39, 8.71, 2.81], "O91": [10.32, 3.18, 9.22], "O92": [2.6, 12.88, 11.57], "O93": [6.7, 11.2, 5.33], "O94": [5.98, 4.58, 6.67], "O95": [6.42, 7.61, 8.06], "O96": [8.89, 6.28, 9.68], "O97": [11.48, 8.29, 3.56], "O99": [4.33, 8.57, 0.38], "O100": [10.21, 9.72, 10.27], "O101": [0.72, 10.65, 11.3], "O102": [11.77, 8.31, 12.41], "O103": [4.7, -1.58, 11.54], "O104": [9.49, 1.68, 6.37], "Cu105": [8.23, 6.43, 11.59]}}, {"charge": "0", "unpaired_electrons": 0, "carriers": "on or beside the defect", "formation_energy_in_r2scan_ev": 8.25, "bonds_of_the_added_Cu": "O at 1.87, O at 1.88, O at 1.88, O at 1.91 Å", "other_minima": [{"uncorrected_energy_over_this_in_hse06_ev": 0.17, "unpaired_electrons": 0, "carriers": "some trapped elsewhere in the film"}, {"uncorrected_energy_over_this_in_hse06_ev": 0.27, "unpaired_electrons": 2}, {"uncorrected_energy_over_this_in_hse06_ev": 1.13, "unpaired_electrons": 0}, {"uncorrected_energy_over_this_in_hse06_ev": 2.03, "unpaired_electrons": 2, "carriers": "some trapped elsewhere in the film"}], "unpaired_electrons_tried_in_either_method": [0, 2], "starts": {"HSE06": 6, "r²SCAN": 27}, "largest_force_ev_per_angstrom": 0.034, "relaxed_positions_of_atoms_that_moved_over_0.15_angstrom": {"La2": [6.1, -0.15, 10.39], "La6": [10.59, 12.05, 10.13], "La11": [8.52, 8.87, 8.88], "La17": [10.9, 2.17, 7.97], "La19": [10.16, 10.34, 0.54], "La23": [6.43, 9.91, 0.57], "La33": [2.02, 3.85, 1.57], "La34": [11.23, 6.7, 1.58], "O42": [6.55, 15.31, 3.64], "O45": [8.02, 11.4, 11.63], "O46": [12.54, 5.27, 3.05], "O49": [8.2, 8.27, 5.31], "O51": [4.81, 6.07, 9.9], "O56": [0.92, 8.85, 5.47], "O57": [8.45, 9.36, 1.56], "O62": [0.38, 0.39, 9.09], "O71": [9.81, 6.01, 3.5], "O77": [3.15, 2.01, 2.77], "O83": [5.95, 8.79, 3.04], "O85": [7.26, 7.88, 10.92], "O86": [1.82, 6.07, 12.59], "O89": [9.31, 5.77, 0.3], "O91": [9.56, 1.73, 9.87], "O95": [6.51, 7.59, 7.95], "O96": [8.94, 6.23, 9.83], "O97": [11.77, 8.24, 3.24], "O99": [4.41, 8.57, 0.32], "O100": [10.11, 9.57, 10.4], "O101": [0.47, 10.77, 11.12], "O102": [11.87, 8.29, 12.38], "O103": [4.78, -1.61, 11.44], "Cu105": [8.21, 6.39, 11.56]}}, {"charge": "−1", "unpaired_electrons": 1, "carriers": "on or beside the defect", "lowest_of_the_charges_tried_at_fermi_levels": "above 1.40 eV and below 2.01 eV", "formation_energy_in_r2scan_ev": 8.95, "correction_included_in_hse06_ev": 0.19, "bonds_of_the_added_Cu": "O at 1.98, O at 2.01, O at 2.04, O at 2.05 Å", "atoms_with_most_spin": [{"atom": "Cu105", "spin": 0.72}], "unpaired_electrons_tried_in_either_method": [1], "starts": {"HSE06": 1, "r²SCAN": 18}, "largest_force_ev_per_angstrom": 0.037, "relaxed_positions_of_atoms_that_moved_over_0.15_angstrom": {"La1": [8.36, 11.97, 6.61], "La2": [6.17, -0.16, 10.45], "La3": [2.45, 11.21, 9.7], "La6": [10.73, 12.15, 10.13], "La7": [8.0, 4.96, 2.47], "La11": [8.46, 8.73, 8.93], "La13": [6.09, 7.34, 5.64], "La16": [1.7, 6.72, 3.97], "La18": [7.86, 3.18, 5.78], "La19": [10.07, 10.42, 0.49], "La23": [6.42, 9.93, 0.63], "La25": [4.99, 10.99, 6.94], "La33": [1.97, 3.86, 1.58], "La34": [11.2, 6.77, 1.59], "La39": [-0.23, 10.56, 6.56], "La41": [1.99, 8.83, 0.49], "O45": [8.03, 11.42, 11.75], "O46": [12.51, 5.29, 3.05], "O48": [9.97, 10.48, 5.25], "O49": [8.13, 8.13, 5.33], "O51": [4.85, 6.02, 10.0], "O53": [4.32, 8.97, 5.7], "O56": [1.05, 8.81, 5.46], "O57": [8.5, 9.36, 1.6], "O58": [9.2, 3.1, 3.78], "O61": [6.46, 1.32, 6.6], "O62": [0.55, 0.47, 9.19], "O66": [6.51, 5.91, 0.64], "O67": [7.12, 10.87, 8.33], "O70": [11.8, 3.83, 9.37], "O71": [9.79, 6.03, 3.57], "O74": [6.15, 5.89, 3.72], "O75": [5.28, -0.78, 2.49], "O76": [10.24, 11.99, 7.91], "O77": [3.21, 2.11, 2.86], "O83": [5.93, 8.81, 2.98], "O85": [7.28, 8.12, 10.96], "O86": [1.8, 6.14, 12.57], "O87": [4.21, 0.33, 8.91], "O89": [9.37, 5.8, 0.42], "O91": [9.64, 1.86, 9.94], "O92": [2.54, 12.94, 11.43], "O93": [6.59, 11.0, 5.19], "O94": [6.12, 4.68, 6.61], "O97": [11.7, 8.27, 3.31], "O99": [4.36, 8.61, 0.33], "O100": [10.14, 9.77, 10.23], "O101": [0.57, 10.77, 11.15], "O102": [11.79, 8.34, 12.33], "O103": [4.77, -1.56, 11.47], "O104": [9.38, 1.42, 6.21], "Cu105": [8.19, 6.44, 11.58]}}, {"charge": "−2", "unpaired_electrons": 0, "carriers": "on or beside the defect", "lowest_of_the_charges_tried_at_fermi_levels": "above 2.01 eV", "formation_energy_in_r2scan_ev": 10.29, "correction_included_in_hse06_ev": 0.49, "bonds_of_the_added_Cu": "O at 1.81, O at 1.81 Å", "unpaired_electrons_tried_in_either_method": [0, 2], "starts": {"HSE06": 1, "r²SCAN": 15}, "largest_force_ev_per_angstrom": 0.038, "relaxed_positions_of_atoms_that_moved_over_0.15_angstrom": {"La2": [6.16, -0.61, 10.53], "La3": [2.45, 11.19, 9.73], "La5": [5.82, 3.35, 11.8], "La6": [10.68, 12.06, 10.09], "La7": [7.92, 4.87, 2.53], "La16": [1.69, 6.7, 4.03], "La17": [10.93, 2.2, 7.96], "La19": [10.09, 10.36, 0.51], "La20": [12.13, 8.52, 10.03], "La23": [6.43, 9.84, 0.66], "La28": [4.82, 6.86, 2.03], "La34": [11.26, 6.73, 1.63], "La35": [10.79, 5.82, 8.2], "O44": [6.25, 3.26, 9.57], "O45": [8.13, 11.39, 11.89], "O46": [12.5, 5.28, 3.07], "O51": [4.89, 6.04, 10.02], "O56": [0.98, 8.86, 5.48], "O57": [8.48, 9.26, 1.6], "O62": [0.39, 0.44, 9.1], "O63": [3.05, 6.07, 5.91], "O66": [6.17, 5.44, 1.0], "O67": [6.89, 10.97, 8.1], "O68": [5.84, 1.05, 12.31], "O70": [11.91, 3.87, 9.25], "O71": [9.75, 6.04, 3.63], "O76": [9.82, 11.28, 8.06], "O77": [3.21, 2.04, 2.83], "O84": [3.32, 5.29, 2.97], "O85": [6.95, 9.31, 10.5], "O89": [9.5, 5.59, 0.58], "O91": [9.67, 1.76, 9.87], "O96": [8.83, 6.49, 9.45], "O97": [11.74, 8.25, 3.32], "O99": [4.48, 8.5, 0.33], "O100": [10.12, 9.61, 10.35], "O101": [0.48, 10.79, 11.15], "O102": [11.89, 8.32, 12.4], "O103": [4.35, -1.57, 11.48], "Cu105": [9.22, 6.0, 11.15]}}]}